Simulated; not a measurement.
{"formula": "Ca2Ge", "space_group": "Fm-3m", "property": "point defect", "of": {"defect": "Y on Ca's site"}, "method": {"name": "HSE06 supercell at one k-point, with the atoms held where r²SCAN left them after a search in PBEsol, and corrected for its size", "program": "VASP 6.6.1, with our DFT code for the band gap and the permittivities, and pydefect 0.10.1 for the correction"}, "notes": ["Charges from +1 to −1 were calculated, in a supercell of 48 atoms whose images lie 12.4 Å apart. There, at one mean-value k-point, away from Γ, VASP relaxed ten defect structures with PBEsol, and then, with r²SCAN, the best at each charge that the defect held. A relaxation stops, often at its first step in the second functional, once it is predicted to gain under 4 meV more in the first or 8 meV in the second, and that gain is counted. One that runs out of steps may have up to 50 meV left. The size correction (after Kumagai and Oba) uses a static permittivity of 15.9.", "Only the nearest neighbours are listed, so longer bonds may be left out.", "A shallow level's depth isn't the hybrid's own, since the model takes its mass and permittivity from the study in r²SCAN."], "caution": "Some of these results are doubtful; see the notes after them.", "structure": {"cell": {"a": 7.172}, "sites": [["Ca", "8c", 0.25, 0.25, 0.25], ["Ge", "4a", 0, 0, 0]], "relaxed_in": "r²SCAN", "starting_structure": "a calculated one from the Materials Project"}, "values": {"host_band_gap_eV": 1.03, "stable_charges": [1, 0], "transition_levels": [{"charges": "+1/0", "above_valence_band_eV": 1.01, "below_conduction_band_eV": 0.02, "kind": "shallow donor"}]}, "ground_state": {"method": "r²SCAN", "program": "our DFT code", "energy_above_hull_meV_per_atom": 0, "magnetic_order": "none"}, "notes_on_the_results": {"notes": ["VASP then ran HSE06 on two of the defect's structures and on the perfect cell, with the atoms held. Those are the states that were stable in r²SCAN or might become so, and the hybrid hasn't tested any other charge. The valence-band top is the perfect cell's highest level, moved by r²SCAN's step from its k-point to the true top, and the gap of 1.0 eV is HSE06's by our DFT code.", "As the Fermi level rises through the gap, the defect's charge goes from +1 to 0. (+1/0) is shallow: no deeper state of its electron was found, and a hydrogen-like model with a calculated band mass of 0.45 free-electron masses binds it by roughly 0.024 eV. No negative state was found to be stable in the gap.", "Counting from the valence-band top, the study from r²SCAN's energies, in the same gap, has (+1/0) shallow, about 0.024 eV from the conduction-band bottom by a hydrogen-like model.", "At a charge of +1, it has 4 Ge at 2.99 Å and 6 Ca at 3.63 Å, where Ca had 4 Ge at 3.11 Å and 6 Ca at 3.59 Å.", "In HSE06 some of the charge is in a band at a charge of 0, so that state is left out.", "At a charge of −1 the extra electrons spread widely from each of the search's usual starting structures that settled in PBEsol, whose conduction band lies too low. So four distorted starting structures were relaxed again at a k-point where that band lies 0.34 eV higher. None gave a settled structure with those electrons localised in the gap. A DX centre isn't ruled out.", "These further numbers aren't settled. A state at a charge of 0 isn't counted, since some of the charge is in a band. If it is counted, then by HSE06's own states, at +1 and 0, (+1/0) lies 0.05 eV inside the conduction band. The energy of so spread an electron depends on the cell. At its one k-point, the perfect crystal's lowest empty level lies 0.32 eV above the conduction-band bottom, and the electron gains up to 0.09 eV by exchange with itself.", "The remaining notes are on the crystal's structure and ground state.", "At its size, the gap in r²SCAN is typically 20 to 40% too narrow, by our tests, and can be under half the real one."], "on_the_method": {"known_error": "Twenty donors' levels were 0.13 eV from measured ones on average, but the eight deeper than 0.1 eV were 0.3 off and the worst 1.2."}}, "run_times": {"this_property": ["Our DFT code, r²SCAN single point (3 atoms, 5×5×5 k-mesh): 4 s on 4 vCPUs (Intel Xeon).", "Our DFT code, HSE06 single point with band energies (3 atoms, 6×6×6 k-mesh, bands at 2 k-points): 12 s on 16 vCPUs (Intel Xeon).", "Our DFT code, r²SCAN single point with band energies (3 atoms, 6×6×6 k-mesh, bands at 4 k-points): 5 s on 4 vCPUs (Intel Xeon).", "Our DFT code, r²SCAN DFPT Γ-point phonons, permittivity and Born charges with their ground state (3 atoms, 6×6×6 k-mesh, further k-points of its own for the field's response): 25 s on 4 vCPUs (Intel Xeon).", "pydefect, finite-size charge corrections, 10 runs: 2 to 4 s each on 4 vCPUs, summing to 22 s.", "Its runs, timed or not, include those on the perfect crystal, and the semilocal search for the defect's structures."]}}